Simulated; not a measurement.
{"formula": "Au5In2Sb2", "space_group": "P-1", "property": "Mössbauer parameters", "of": {"nucleus": "121Sb"}, "method": {"name": "r²SCAN", "program": "dft", "known_error": "In our tests its isomer shifts missed 16 measured ones by 0.5 mm/s on average, and its quadrupole couplings missed 83 measured ones of various elements, three of them Sb's, by 10% in the median."}, "notes": ["The parameters are for atoms at rest. Velocities are for the γ ray of 37.13 keV. The coupling is eQVzz, for the ground level's tabulated quadrupole moment Q of −543 mb (Stone, IAEA, INDC(NDS)-0833, 2021).", "The isomer shift is against InSb, from the density at the nucleus by a straight line that is fitted to the measured shifts of 16 sites. In our tests that line put InSb itself at +0.47 mm/s, and not at zero. How well it ranks similar crystals hasn't been tested.", "Spin–orbit coupling is left out, which can move the gradients at and beside Au, In and Sb. In our tests it moved some heavy elements' by next to nothing, and Bi's in Bi₂Se₃ by over half.", "The remaining notes are on the crystal's structure and ground state.", "The crystal's structure is within 0.1 Å of space group C2/m."], "caution": "Some of these results are doubtful; see the notes after them.", "structure": {"cell": {"a": 4.11, "b": 6.877, "c": 8.644, "alpha": 116.71, "beta": 90.51, "gamma": 107.23}, "sites": [["Au", "1a", 0, 0, 0], ["Au", "2i", 0.341, 0.6814, 0.2248], ["Au", "2i", 0.3275, 0.6557, 0.5483], ["In", "2i", 0.3241, 0.6491, 0.8823], ["Sb", "2i", 0.0137, 0.0271, 0.3265]], "relaxed_in": "r²SCAN", "starting_structure": "a calculated one from the Alexandria database"}, "values": {"sites": {"Sb": {"isomer_shift_mm_per_s": -1.74, "quadrupole_coupling_mm_per_s": 0.84}}}, "ground_state": {"method": "r²SCAN", "program": "dft", "energy_above_hull_meV_per_atom": 45, "magnetic_order": "none"}, "notes_on_the_results": {"notes": ["At Sb, a coarser mesh of k-points changes the quadrupole coupling by 0.28 mm/s.", "So its gradient, in 10²¹ V/m², isn't given as a value: Vzz = −1.92 at 12° to its shortest bond (to Au) and η = 0.69.", "By Löwdin's projections, Sb's valence shell holds 1.81 s and 3.36 p electrons, of which the p orbital along the axis of Vzz holds 1.09 electrons, and the two across it 1.14 each on average. These counts move charge from anions to cations, so they compare only between sites with like neighbours, and to about 0.03 electron. In our tests an imbalance of under 0.2 electron followed the gradient poorly. In a few test crystals an s electron was worth about −19 mm/s of shift, and a p electron +1.", "The remaining notes are on the crystal's structure and ground state.", "The crystal's relaxation moved far from the starting structure."]}, "run_times": {"this_property": ["r²SCAN single point with electric field gradients, 2 runs (9 atoms): 40 s (1,040 k-points) and 77 s (2,040 k-points) on 16 vCPUs (Intel Xeon).", "r²SCAN single point (9 atoms, 420 k-points): 33 s on 16 vCPUs (Intel Xeon).", "Together these used 40 vCPU-minutes."]}}